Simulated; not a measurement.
{"formula": "Zr2Ag", "space_group": "P4/nmm", "property": "relaxed structure and formation energy", "method": {"name": "r²SCAN", "program": "dft", "known_error": "On alloys and other crystals with few anions or none in our tests, it missed measured formation enthalpies by 0.05 eV per atom and volumes by 1.5% on average. Its competing phases and elements may have used any of our builds. Put on one zero, their energies agreed within 0.13 meV per atom in nine of ten, but about one magnetic run in fifty ended in another state."}, "notes": ["A learned potential took the relaxation's first steps, and DFT finished it. No distortion of lower symmetry was looked for, except any that an order of spins or orbitals brings, so the crystal may be unstable against one.", "The hull is built from a list of measured and predicted phases of these elements, in the same method. Most of those were relaxed by a learned potential and then loosely by DFT, which in a few left the potential's cell as it was.", "In our tests the cohesive energies of 22 transition metals missed by 0.4 eV per atom on average, and a compound carries its elements' errors in proportion.", "The states at the Fermi level are averaged over about 0.1 eV.", "A label such as Zr1 counts that element's sites, in the structure's order.", "The formation energy is relative to ω-Zr (lower in r²SCAN than its usual form) and fcc Ag."], "structure": {"origin_choice": 2, "cell": {"a": 3.398, "c": 10.984}, "sites": [["Zr", "2c", 0.25, 0.25, 0.0964], ["Zr", "2c", 0.25, 0.25, 0.7217], ["Ag", "2c", 0.25, 0.25, 0.431]], "relaxed_in": "r²SCAN", "before_relaxation": {"source": "a calculated one from the Alexandria database", "space_group": "P4/nmm", "origin_choice": 2, "cell": {"a": 3.436, "c": 10.815}, "sites": [["Zr", "2c", 0.25, 0.25, 0.093], ["Zr", "2c", 0.25, 0.25, 0.7269], ["Ag", "2c", 0.25, 0.25, 0.4286]]}}, "values": {"formation_energy_eV_per_atom": -0.033, "energy_above_hull_meV_per_atom": 65, "cohesive_energy_eV_per_atom": 4.78, "band_gap_eV": 0.0, "states_at_fermi_level_per_eV_per_atom": 1.03, "unenhanced_sommerfeld_coefficient_mJ_per_K2_per_mol_of_atoms": 2.42, "density_g_per_cm3": 7.6, "volume_Å3_per_atom": 21.14, "magnetic_order": "none", "dimensions_of_bonding": 3, "is_polar": false, "nearest_neighbours_Å": {"Ag–Ag": 2.84, "Zr–Ag": 2.93, "Zr–Zr": 3.12}, "neighbours": {"Zr1": "12 Zr (4 at 3.12, 4 at 3.20 and 4 at 3.40 Å)", "Zr2": "5 Ag (4 at 2.93 and 1 at 3.19 Å) and 8 Zr (4 at 3.12 and 4 at 3.40 Å)", "Ag": "4 Ag at 2.84 Å and 5 Zr (4 at 2.93 and 1 at 3.19 Å)"}, "lowest_mixture_of_other_formulas": [{"formula": "ZrAg", "space_group": "P4/nmm", "share_of_atoms": 0.667, "formation_energy_eV_per_atom": -0.123, "structure_is_from": "the Materials Project"}, {"formula": "Zr", "share_of_atoms": 0.333}], "energy_above_that_mixture_meV_per_atom": 49}, "measured": ["Measured on Zr2Ag (I4/mmm): volume 21.08 Å³/atom (diffraction)."], "notes_on_the_results": {"notes": ["The crystal lies 65 meV per atom above another structure of this formula, a measured one (COD 1509570) in space group I4/mmm. That structure has a formation energy of −0.097 eV per atom and 21.3 Å³ per atom, and is listed with 3 atoms in its primitive cell. On its own mesh of k-points, that structure's gap is zero in r²SCAN.", "No lower state came from starting with parallel or opposed spins. The first, coarse run had moments, which died in the relaxation."]}, "run_times": {"relaxation_and_ground_state": ["The learned potential PET-MAD, first guess at the structure, which DFT may not use (6 atoms): 8 s on 4 vCPUs (AMD EPYC).", "r²SCAN single point, 14 runs: from 5 s (6 atoms, 256 k-points, light settings) to 27 s (12 atoms, 128 k-points, spin-polarised, light settings) on 4 vCPUs (Intel Xeon), summing to 3.3 min.", "r²SCAN single point (12 atoms, 128 k-points, spin-polarised, light settings): 16 s on 16 vCPUs (Intel Xeon).", "r²SCAN relaxation, 2 runs (6 atoms, 288 k-points, spin-polarised): 14 s (6 steps) and 15 s (5 steps) on 16 vCPUs (Intel Xeon).", "r²SCAN single point with band energies (6 atoms, 384 k-points, bands at 164 k-points): 17 s on 4 vCPUs (Intel Xeon).", "Together these used 27 vCPU-minutes."]}}